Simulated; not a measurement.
{"formula": "SrRhAtO6", "space_group": "P312", "property": "spin–orbit splittings at the band edges", "method": {"name": "r²SCAN with spin–orbit coupling", "program": "dft", "known_error": "In our tests on 11 semiconductors with no atom heavier than tellurium, r²SCAN's split-off energies were typically 5% under the measured ones (in Carrier and Wei, arXiv:cond-mat/0403409), while its gaps are usually too narrow, and its spin splittings have had only one test against measurement (Sakano et al., arXiv:1205.3005)."}, "notes": ["The bands, and so the gap, were made self-consistent with spin–orbit coupling, with no atom moved.", "Coordinates of k are in the reciprocal axes of the conventional cell.", "The remaining notes are on the crystal's structure and ground state.", "Nearly all the compounds of At from which the hull is built are copies of like elements' compounds, so a missing competing phase is likelier than usual.", "Spin–orbit coupling, left out unless a result names it, is strong in At. In our r²SCAN tests it raised four astatides' formation energies by 0.2 eV per At atom, lowered KAtF₄'s by as much, and narrowed the astatides' gaps by up to 0.9 eV."], "caution": "Some of these results are doubtful; see the notes after them.", "structure": {"cell": {"a": 5.357, "c": 5.374}, "sites": [["Sr", "1a", 0, 0, 0], ["Rh", "1d", "1/3", "2/3", 0.5], ["At", "1f", "2/3", "1/3", 0.5], ["O", "6l", 0.0114, 0.3722, 0.7054]], "relaxed_in": "r²SCAN", "starting_structure": "a guess, made by putting other elements into another crystal's structure, with its cell estimated from like compounds, by learned potentials and a fit to DFT's volumes"}, "values": {"r²SCAN_gap_without_the_coupling_eV": 0.65, "r²SCAN_gap_with_the_coupling_eV": 0.67, "valence_top_at": "near k = (0.52, −0.04, 0.01)", "conduction_bottom_at": "near k = (0.02, 0.02, 0)", "valence_spin_splitting_meV": 25, "valence_spin_splitting_coefficient_α_eV_Å": 0.29, "conduction_spin_splitting_meV": 13, "conduction_spin_splitting_coefficient_α_eV_Å": 0.13}, "ground_state": {"method": "r²SCAN", "program": "dft", "energy_above_hull_meV_per_atom": 16, "magnetic_order": "none"}, "notes_on_the_results": {"notes": ["r²SCAN's gap with the coupling, 0.67 eV, is well under HSE06's with spin–orbit coupling, 1.47, which can make the spin splittings many times too large.", "Without the coupling, neither edge is a threefold level that lies clear of the other bands, so no split-off energy is given.", "Spins at the valence edge: the band's two branches lie 25 meV apart. The edge lies 0.043 Å⁻¹ from M, where time reversal makes them meet, and 5.9 meV higher than the band there. Near M they part by 2αk, with a linear coefficient α of 0.29 eV Å along [0 1 0] and next to nothing across it. The spins keep mostly to one axis, roughly along [0 1 3]. Their component along it makes up 99% of their squared length, with each direction of k weighted by its splitting squared. The points that are equivalent to it, or nearly, have other axes, and over them all the share is 91%. Rashba's pattern makes up 44% of the spins' squared length, with the same weights.", "Spins at the conduction edge: the band's two branches lie 13 meV apart. The edge lies 0.049 Å⁻¹ from Γ, where time reversal makes them meet, and 3.2 meV lower than the band there. Near Γ they part by 2αk, with a linear coefficient α of 0.13 eV Å across [0 0 1] and next to nothing along it. The spins point towards the point or away from it, in a radial pattern. Their component along any one axis makes up at most 50% of their squared length, with each direction of k weighted by its splitting squared. Rashba's pattern makes up 0% of the spins' squared length, with the same weights.", "The remaining notes are on the crystal's structure and ground state.", "In our tests on compounds of Rh, Ir, Pd, Pt or Au with oxygen or a halogen, so narrow a gap in r²SCAN was typically 45 to 65% narrower than HSE06's, which may itself be too wide."]}, "run_times": {"this_property": ["r²SCAN+SOC single point with band energies (9 atoms, 5×5×5 k-mesh, with a search for the band edges over many further k-points): 1.9 min on 16 vCPUs (Intel Xeon)."]}}